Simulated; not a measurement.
{"formula": "RbBa2P5O15", "space_group": "Pc", "property": "relaxed structure and ground state", "method": {"name": "r²SCAN+D4", "program": "dft", "in_general": "The crystal is relaxed with density functional theory in a plane-wave PAW code, using r²SCAN+D4, with spin. That is r²SCAN, a meta-GGA functional, with the D4 correction for dispersion forces. DFT starts from a learned potential's guess (PET-MAD or PET-OMat) where that lies near the starting structure, and from the starting structure too where the guess goes far. A few collinear magnetic orders are tried wherever a moment survives, and the relaxation keeps the starting symmetry unless such an order lowers it. All this is at 0 K, for perfectly ordered crystals, without zero-point energy, spin–orbit coupling or a Hubbard U. D4 adds an attraction between pairs of atoms, whose strength goes by their elements, their numbers of neighbours and their estimated charges, and a term for triples. For many elements the pairs' strength can change abruptly with the number of neighbours, which put steps of up to 40 meV per atom in the energies of their measured crystals as we scaled the cells. Such steps turned up with Be, Na, Mg, K, Ca, Cr, Mn, Fe, Co, Ni, Rb, Sr, Tc, Ru, Pd, In, Sn, Cs, Ba, Eu, Re, Os, Tl and Pb, though seldom with some of them. Smaller ones, of up to about 7 meV per atom, also turned up with some of the other elements, most often Mo and W."}, "notes": ["The dispersion term of r²SCAN+D4 can change abruptly with an atom's number of neighbours. As we scaled measured crystals' cells, this put steps of up to 11 meV per atom in the energies of some with Rb, and of up to 10 meV per atom in the energies of some with Ba. We didn't check this crystal or its elements' references for such a step. One could make its cell and energy wrong."], "structure": {"cell": {"a": 8.672, "b": 7.296, "c": 13.853, "beta": 128.43}, "sites": [["Rb", "2a", 0.0004, 0.1406, 0.0007], ["Ba", "2a", 0.1834, 0.3399, 0.3792], ["Ba", "2a", 0.5921, 0.3722, 0.2899], ["P", "2a", 0.0917, 0.3947, 0.6073], ["P", "2a", 0.3921, 0.1598, 0.9849], ["P", "2a", 0.4158, 0.151, 0.7827], ["P", "2a", 0.7588, 0.3471, 0.6185], ["P", "2a", 0.806, 0.0488, 0.1869], ["O", "2a", 0.1986, 0.4534, 0.1985], ["O", "2a", 0.2357, 0.2253, 0.6445], ["O", "2a", 0.2963, 0.0124, 0.4799], ["O", "2a", 0.3279, 0.2127, 0.8523], ["O", "2a", 0.3594, 0.3267, 0.0332], ["O", "2a", 0.4216, 0.0511, 0.276], ["O", "2a", 0.5764, 0.3619, 0.4882], ["O", "2a", 0.5915, 0.2651, 0.829], ["O", "2a", 0.6219, 0.1262, 0.0558], ["O", "2a", 0.755, 0.1642, 0.68], ["O", "2a", 0.8122, 0.1233, 0.2895], ["O", "2a", 0.8162, 0.498, 0.7071], ["O", "2a", 0.9359, 0.2983, 0.6154], ["O", "2a", 0.9805, 0.0803, 0.1928], ["O", "2a", 0.9933, 0.4378, 0.4755]], "relaxed_in": "r²SCAN+D4", "starting_structure": "a measured one from the Crystallography Open Database", "before_relaxation": {"space_group": "Pc", "cell": {"a": 8.681, "b": 7.312, "c": 13.837, "beta": 128.5}, "sites": [["Rb", "2a", 0, 0.1419, 0], ["Ba", "2a", 0.1846, 0.3415, 0.3802], ["Ba", "2a", 0.5922, 0.3731, 0.2901], ["P", "2a", 0.092, 0.395, 0.6084], ["P", "2a", 0.3895, 0.158, 0.984], ["P", "2a", 0.4145, 0.1497, 0.7819], ["P", "2a", 0.761, 0.3446, 0.6209], ["P", "2a", 0.8058, 0.0506, 0.1867], ["O", "2a", 0.1997, 0.4541, 0.1991], ["O", "2a", 0.2359, 0.2261, 0.6442], ["O", "2a", 0.291, 0.0118, 0.4781], ["O", "2a", 0.3274, 0.2117, 0.851], ["O", "2a", 0.3575, 0.3255, 0.0327], ["O", "2a", 0.4195, 0.0506, 0.2748], ["O", "2a", 0.5796, 0.3578, 0.4915], ["O", "2a", 0.5911, 0.2612, 0.8286], ["O", "2a", 0.6195, 0.1222, 0.0555], ["O", "2a", 0.7635, 0.1626, 0.6838], ["O", "2a", 0.8168, 0.1234, 0.2912], ["O", "2a", 0.8184, 0.4955, 0.7093], ["O", "2a", 0.9381, 0.2991, 0.6175], ["O", "2a", 0.9764, 0.0848, 0.1891], ["O", "2a", 0.9928, 0.4389, 0.4768]]}}, "values": {"volume_Å3_per_atom": 14.93, "density_g_per_cm3": 3.65, "formation_energy_eV_per_atom": -2.702, "band_gap_eV": 6.05, "least_direct_gap_eV": 6.08, "magnetic_order": "none"}, "measured": ["Measured at 173 K: a = 8.681 Å, b = 7.312 Å, c = 13.837 Å and β = 128.50° (Zhao et al., Journal of the American Chemical Society, 2014; COD 4121993). The relaxed volume is 0.1% smaller. In the measured cell, the relaxed fractional coordinates put every atom within 0.06 Å of its measured place."], "notes_on_the_results": {"notes": ["Relaxed RbBa₂P₅O₁₅: space group Pc, 46 atoms in the primitive cell, 14.93 Å³ per atom, 3.65 g/cm³", "Neighbours: Rb has 10 O at 2.81 to 3.54 Å [2 more O at 3.77 to 3.81 Å]. Ba1 and Ba2 have 8 O at 2.63 to 3.07 Å [more O from 3.51 Å]. P1, P2, P3, P4 and P5 have 4 O at 1.48 to 1.64 Å. O1, O5 and O15 have 1 P at 1.49 to 1.50 Å, 2 Ba at 2.72 to 2.96 Å and 1 Rb at 3.09 to 3.16 Å. O2 and O10 have 2 P at 1.59 to 1.64 Å (128 to 138° apart) and 1 Rb at 3.19 to 3.54 Å. O3 and O6 have 1 P at 1.48 Å, 1 Ba at 2.63 to 2.71 Å and 1 Rb at 2.97 to 3.32 Å. O4, O9 and O13 have 2 P at 1.59 to 1.62 Å (131 to 141° apart). O7 and O12 have 1 P at 1.49 Å and 2 Ba at 2.74 to 2.96 Å. O8 and O14 have 1 P at 1.48 to 1.49 Å, 1 Ba at 2.70 to 2.78 Å and 1 Rb at 2.81 to 2.93 Å. O11 has 1 P at 1.49 Å, 2 Ba at 2.64 and 3.07 Å and 1 Rb at 3.00 Å. The shortest Ba–P distance is 3.39 Å and Rb–P 3.54 Å.", "Formation energy: −2.702 eV per atom, from bcc Rb (space group Im-3m), bcc Ba (space group Im-3m), black P (space group Cmce; measured enthalpies usually start from red P or else from white P, which lies higher) and O₂ molecules.", "Magnetism: no moments survive from a start with parallel spins.", "Band gap (r²SCAN+D4): 6.05 eV, indirect, from the zone-boundary point k = (0.5, 0.5, 0) to Γ. The least direct gap is 6.08 eV, at Γ. Here k is in the reciprocal axes of the conventional cell."]}, "run_times": {"this_calculation": ["The learned potential PET-MAD, first guess at the structure, which DFT may not use (46 atoms): 21 s on 4 vCPUs (AMD EPYC).", "r²SCAN+D4 single point, 2 runs (46 atoms): 20 s (18 k-points, spin-polarised) and 42 s (75 k-points) on 16 vCPUs (AMD EPYC).", "r²SCAN+D4 relaxation (46 atoms, 18 k-points, 8 steps): 93 s on 16 vCPUs (Intel Xeon).", "r²SCAN+D4 single point with band energies, 2 runs (46 atoms, 18 k-points): 28 s (bands at 21 k-points) and 2.3 min (bands at 60 k-points) on 16 vCPUs.", "Together these used 88 vCPU-minutes."]}}